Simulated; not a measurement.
{"formula": "Ba2NbO4", "space_group": "P2_1/c", "property": "orbital make-up of the electronic states", "method": {"name": "r²SCAN, with Löwdin's projections of the states", "program": "our DFT code", "known_error": "In our tests on 61 crystals, our DFT code and VASP agreed within 0.05 eV on a centre and 1 point on a share nine times in ten, but another choice of orbitals often changes a share by 10 to 60% of itself, and typically moves a centre by 0.1 eV, or by 0.3 for an early metal's d and 0.7 for a metal's p."}, "notes": ["Our DFT code projects the states on free atoms' orbitals, made orthogonal by Löwdin's method, and our own script averages over energy, so counts and shares are approximate.", "A shell's centre is the mean energy of the middle 80% of its filled states, over all its element's atoms, and its marks are the means around their 10% and 90% points. Its count includes its share of the bonds, so a formally empty shell has one too.", "What a shell has below the lowest energy that is counted, as in the 2s bands of N, O and F, is left out, so its count can be short.", "Energies are from the valence-band top, and states are counted down to −12 eV, or −17 for Ba 5p. A shell may have gaps between its marks, so its centre is a mean and needn't be a level. Weight in a distant band can pull a mark far out, and the centre too.", "The shares of the highest filled and the lowest empty state are means over any states that are degenerate with them. Those within 0.3 eV can differ, since a flatter band nearby can outweigh that state.", "The rest of the states lies in shells that aren't named, such as most elements' outer s, or in no orbital, as between the atoms. Most metals' empty p shells aren't projected on, so their neighbours' counts and shares take in part of that weight.", "The empty d shell of Ba is projected on for the shares, and not for the counts.", "The d shell of Ba is wide enough to take in part of the neighbours' states, so its weight in the filled states can be too high.", "These states are calculated without spin–orbit coupling, which would split Ba 5p.", "The remaining notes are on the crystal's structure and ground state.", "r²SCAN can choose the wrong magnetic order, or give one to a crystal that really has none."], "caution": "The crystal's structure or ground state is in some doubt; see the notes after the results.", "structure": {"cell": {"a": 6.056, "b": 7.525, "c": 12.807, "beta": 117.18}, "sites": [["Ba", "4e", 0.0148, 0.0159, 0.2736], ["Ba", "4e", 0.3352, 0.1784, 0.0865], ["Nb", "4e", 0.3265, 0.6969, 0.0742], ["O", "4e", 0.1093, 0.6723, 0.6103], ["O", "4e", 0.191, 0.7379, 0.4083], ["O", "4e", 0.3579, 0.2088, 0.8818], ["O", "4e", 0.4086, 0.5057, 0.184]], "relaxed_in": "r²SCAN", "starting_structure": "a guess, made by putting other elements into another crystal's structure, and relaxing or resizing it with learned potentials"}, "values": {"filled_shells": {"Ba 5p": {"electrons_per_atom": 5.9, "centre_eV": -13.48, "lower_mark_eV": -13.9, "upper_mark_eV": -12.6}, "Nb 4d": {"electrons_per_atom": 2.9, "centre_eV": -5.24, "lower_mark_eV": -6.1, "upper_mark_eV": -1.3}, "O 2p": {"electrons_per_atom": 5.0, "centre_eV": -4.55, "lower_mark_eV": -5.9, "upper_mark_eV": -3.5}}, "shares_within_0.3_eV_of_the_valence_band_top_percent": {"Nb 4d": 35, "Ba 5d": 22, "O 2p": 20, "the rest": 23}, "shares_within_0.3_eV_of_the_conduction_band_bottom_percent": {"Nb 4d": 36, "Ba 5d": 31, "O 2p": 16, "the rest": 17}, "shares_of_the_highest_filled_state_percent": {"Nb 4d": 34, "O 2p": 25, "Ba 5d": 19, "the rest": 22}, "shares_of_the_lowest_empty_state_percent": {"Ba 5d": 32, "Nb 4d": 32, "O 2p": 16, "the rest": 19}}, "ground_state": {"method": "r²SCAN", "program": "our DFT code", "energy_above_hull_meV_per_atom": 91, "magnetic_order": "antiferromagnetic", "kind_of_order_is_decided_in_this_method": false}, "notes_on_the_results": {"notes": ["The highest energy at which Ba 5p holds most of the states is −12.94 eV, and the next band begins 6.70 eV above that.", "The remaining notes are on the crystal's structure and ground state.", "Another structure of this formula, one from Alexandria in space group I4/mmm, lies 86 meV per atom below the crystal.", "Where a spin is spread over several atoms, as here, the gap in r²SCAN was typically about half of HSE06's in our tests."]}, "run_times": {"this_property": ["Our DFT code, r²SCAN single point with density of states, 2 runs (28 atoms, 60 k-points, 360-point k-mesh for the density of states, spin-polarised): 17 min each on 16 vCPUs (Intel Xeon).", "Of these, the runs added for the analysis of the shells (methods run: r²SCAN) used 4.5 vCPU-hours.", "A calculation may also rest on runs that weren't added for it."]}}